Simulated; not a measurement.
{"material": "amorphous C₅₈H₄₂ at 1.821 g/cm³", "family": "covalent amorphous films", "design": {"base": "C", "second": "H", "second_percent": 42, "third": null, "third_percent": 0, "fourth": null, "fourth_percent": 0, "packing": 74}, "nominal_atomic_percent": {"C": 58.0, "H": 42.0}, "method": "One cell of this glass, which learned potentials quenched from the melt and DFT then relaxed. One cell's values scatter about the glass's. Springs hindered gas molecules from forming while it was hot, and where there is Si they also hinder any O from bonding to C or H. The density is an input. So fast a quench leaves far more dangling bonds than a real film has, and the composition may really crystallise or unmix. VASP then calculated the cells in r²SCAN+rVV10 at one k-point, without spin. A cell counts as relaxed if no force is over 0.15 eV/Å. A learned potential proposes how the ions follow a strain or a field, and directions in which it slides are pinned. That can leave one cell's modulus a fifth too high. The moduli are Voigt's averages, an upper bound. Neighbours are counted within 0.4 Å of the sum of their covalent radii but not across four-membered rings, and their means are over the atoms other than hydrogen. The mean bond length averages each kind of bond's median, and leaves out bonds to hydrogen. The formation energy is from the elements' crystals and molecules, whose runs had their own cutoff and k-meshes, with no correction. The electrons' responses are plain r²SCAN's. The spectrum is of independent electrons on a finer mesh, with the empty bands raised by HSE06's shift. The index is at 633 nm, from ε∞ in a finite field, with that spectrum's dispersion. A defect's absorption can pull a cell's index below √ε∞.", "check_against_measurements": {"summary": "Against measurements on deposited films, at their measured densities, this method's mean error, and its root-mean-square error in a change, were: Young's modulus 15% high and 31% (9 cases, and 4 with no value); index 31% high and 76% (10 cases, and 7 with no value); dielectric constant κ 4% low and 23% (13 cases, and 1 with no value). Over amorphous materials of all sorts, they were 1% high and 2% for 50 bond lengths, and 1% high and 13% for 53 coordination numbers. The index did no better than predicting no change. No formation energy or thermal conductivity was compared.", "properties": {"Young's modulus": {"bar": "missed, with an error in a change of 31%, against a bar of 22% and 143% for predicting no change", "least_change_taken_as_resolved": "37%"}, "dielectric constant κ": {"bar": "missed, with an error in a change of 23%, against a bar of 15% and 40% for predicting no change", "least_change_taken_as_resolved": "27%"}, "mean bond length": {"bar": "missed, with an error in a change of 2.7% among films, against a bar of 2% and 22% for predicting no change", "least_change_taken_as_resolved": "4%"}, "mean coordination number": {"bar": "missed, with an error in a change of 13% (15% among films), against a bar of 10% and 69% for predicting no change", "least_change_taken_as_resolved": "17%"}}, "failed": {"refractive index": "an error in a change of 76%, against a bar of 3.5% and 18% for predicting no change"}}, "atoms_in_the_cell": {"C": 82, "H": 60}, "density_g_per_cm3": 1.821, "youngs_modulus_gpa": 116.804, "mean_coordination": 3.488, "mean_bond_length_angstrom": 1.482, "formation_energy_ev_per_atom": 0.106, "pressure_gpa": 6.085, "bulk_modulus_gpa": 84.736, "shear_modulus_gpa": 45.976, "failures": [], "structure_from_the_learned_potential": {"cubic_cell_side_angstrom": 9.842, "positions_angstrom": {"C": [[5.446, 6.872, 2.647], [9.34, 3.868, 9.154], [8.739, 8.962, 0.469], [2.603, 1.466, 5.947], [3.338, 5.614, 4.317], [8.056, 1.272, 9.542], [3.366, 0.058, 3.922], [6.076, 8.016, 4.663], [1.402, 4.832, 8.025], [7.932, 2.053, 2.227], [3.29, 5.663, 1.821], [9.349, 7.648, 2.611], [0.498, 4.985, 1.729], [2.581, 5.195, 3.064], [5.076, 6.815, 7.961], [0.104, 9.215, 6.792], [5.07, 7.841, 3.611], [9.216, 0.335, 0.071], [1.393, 1.882, 5.129], [3.219, 5.851, 9.228], [2.659, 0.956, 3.184], [3.368, 0.264, 5.382], [1.055, 5.473, 3.025], [6.445, 7.387, 7.91], [0.029, 2.311, 5.649], [3.084, 1.125, 1.757], [7.959, 7.052, 3.044], [6.143, 1.814, 4.622], [1.162, 4.025, 6.924], [4.638, 6.143, 1.751], [5.406, 1.756, 8.055], [7.275, 6.682, 6.797], [7.308, 8.843, 0.211], [5.287, 6.195, 0.494], [7.173, 7.441, 9.274], [1.326, 1.879, 0.302], [9.498, 7.808, 1.049], [0.689, 6.933, 3.316], [4.312, 6.76, 6.837], [7.836, 5.587, 3.467], [1.419, 1.615, 3.656], [5.596, 0.414, 7.474], [9.087, 4.384, 1.657], [9.087, 3.043, 8.008], [8.705, 3.634, 0.532], [9.525, 9.057, 3.133], [2.146, 4.054, 5.904], [8.196, 4.419, 2.803], [1.245, 5.07, 0.572], [6.875, 6.793, 5.298], [6.782, 7.22, 1.985], [5.104, 3.32, 1.798], [3.16, 5.956, 6.804], [0.659, 4.684, 9.192], [7.531, 7.751, 4.364], [7.636, 3.192, 3.157], [6.933, 0.314, 9.534], [3.51, 8.632, 1.925], [6.76, 3.112, 4.237], [0.765, 0.582, 0.27], [7.802, 2.459, 0.751], [2.807, 1.547, 7.463], [1.573, 9.355, 0.617], [6.97, 5.5, 4.566], [6.436, 4.275, 4.932], [5.645, 0.586, 8.989], [0.74, 7.885, 7.086], [6.612, 2.682, 7.925], [2.806, 5.245, 5.649], [2.544, 2.849, 5.249], [2.616, 5.504, 0.616], [6.728, 6.497, 0.581], [4.041, 8.791, 3.22], [1.088, 7.968, 0.577], [4.028, 2.406, 7.914], [0.092, 3.1, 6.918], [2.755, 9.607, 1.314], [6.563, 8.653, 1.526], [2.425, 2.171, 0.989], [2.569, 5.606, 8.028], [4.566, 6.264, 9.174], [8.002, 2.024, 8.151]], "H": [[5.504, 8.798, 1.323], [0.766, 7.231, 6.217], [7.307, 5.614, 7.029], [1.569, 7.562, 3.165], [3.772, 2.878, 8.862], [5.454, 1.961, 5.447], [5.58, 1.357, 3.805], [1.169, 7.569, 9.414], [4.753, 9.658, 7.191], [0.614, 4.864, 3.818], [0.275, 0.081, 7.599], [4.407, 0.368, 5.656], [9.133, 6.88, 0.622], [5.712, 4.235, 5.737], [1.77, 8.02, 7.41], [8.196, 7.189, 9.012], [6.364, 8.412, 7.584], [4.681, 7.154, 5.914], [4.71, 3.413, 0.79], [4.31, 3.435, 2.525], [3.183, 2.957, 4.382], [7.28, 1.215, 2.445], [9.202, 1.457, 5.704], [4.792, 0.12, 9.473], [8.867, 9.135, 6.642], [0.463, 9.492, 2.528], [4.142, 3.234, 7.208], [1.741, 7.375, 1.187], [8.302, 7.034, 6.873], [5.921, 8.823, 5.365], [3.422, 6.697, 4.311], [6.522, 0.229, 6.947], [6.839, 9.379, 2.282], [3.01, 9.222, 5.927], [6.488, 3.547, 8.583], [1.937, 1.985, 7.929], [5.546, 2.343, 1.93], [0.842, 2.64, 9.596], [0.223, 7.337, 7.869], [1.294, 2.579, 3.151], [0.026, 9.081, 4.163], [6.65, 3.082, 6.917], [4.164, 1.228, 1.757], [5.845, 4.084, 1.966], [8.958, 1.716, 2.367], [9.438, 2.967, 4.883], [0.543, 9.637, 5.896], [6.774, 2.736, 0.555], [6.9, 1.085, 4.925], [0.555, 1.05, 3.347], [2.62, 4.102, 2.999], [0.47, 7.005, 4.382], [2.866, 0.536, 7.879], [4.368, 5.266, 4.198], [2.8, 3.176, 0.995], [7.299, 5.565, 0.555], [8.636, 9.668, 3.046], [8.143, 1.271, 7.378], [8.198, 8.473, 4.798], [3.656, 7.728, 1.386]]}}, "structure_relaxed_by_dft": {"cubic_cell_side_angstrom": 9.842, "positions_angstrom": {"C": [[5.468, 6.868, 2.656], [9.339, 3.872, 9.145], [8.735, 8.955, 0.458], [2.613, 1.508, 5.948], [3.346, 5.658, 4.31], [8.069, 1.278, 9.536], [3.416, 0.11, 3.943], [6.101, 7.993, 4.704], [1.388, 4.876, 8.007], [7.97, 2.021, 2.221], [3.313, 5.644, 1.808], [9.346, 7.641, 2.597], [0.513, 4.962, 1.723], [2.596, 5.198, 3.059], [5.064, 6.853, 7.954], [0.027, 9.241, 6.772], [5.094, 7.896, 3.627], [9.229, 0.309, 0.052], [1.408, 1.914, 5.108], [3.231, 5.845, 9.22], [2.729, 1.002, 3.187], [3.37, 0.295, 5.405], [1.069, 5.467, 3.021], [6.454, 7.388, 7.897], [0.04, 2.348, 5.618], [3.117, 1.074, 1.738], [7.959, 7.043, 3.035], [6.217, 1.762, 4.647], [1.159, 4.067, 6.904], [4.647, 6.16, 1.743], [5.385, 1.771, 8.088], [7.264, 6.625, 6.809], [7.296, 8.833, 0.194], [5.294, 6.212, 0.489], [7.182, 7.446, 9.264], [1.36, 1.853, 0.28], [9.494, 7.788, 1.036], [0.684, 6.927, 3.305], [4.273, 6.847, 6.842], [7.84, 5.566, 3.452], [1.458, 1.633, 3.632], [5.572, 0.421, 7.511], [9.101, 4.372, 1.649], [9.086, 3.049, 7.987], [8.716, 3.619, 0.522], [9.511, 9.058, 3.117], [2.15, 4.091, 5.893], [8.211, 4.394, 2.795], [1.266, 5.039, 0.563], [6.878, 6.763, 5.306], [6.782, 7.22, 1.985], [5.121, 3.307, 1.842], [3.131, 6.016, 6.799], [0.655, 4.695, 9.182], [7.552, 7.731, 4.375], [7.674, 3.158, 3.161], [6.925, 0.315, 9.543], [3.421, 8.572, 2.0], [6.806, 3.069, 4.247], [0.799, 0.538, 0.235], [7.82, 2.438, 0.75], [2.797, 1.585, 7.467], [1.592, 9.311, 0.576], [6.98, 5.468, 4.556], [6.469, 4.237, 4.937], [5.614, 0.611, 9.035], [0.704, 7.923, 7.037], [6.6, 2.688, 7.951], [2.811, 5.284, 5.647], [2.549, 2.882, 5.234], [2.642, 5.463, 0.599], [6.737, 6.507, 0.581], [4.102, 8.829, 3.262], [1.069, 7.927, 0.529], [4.018, 2.441, 7.919], [0.092, 3.121, 6.901], [2.793, 9.539, 1.289], [6.525, 8.668, 1.496], [2.454, 2.14, 0.973], [2.559, 5.643, 8.023], [4.575, 6.268, 9.161], [7.996, 2.027, 8.142]], "H": [[5.46, 8.766, 1.277], [0.749, 7.285, 6.152], [7.234, 5.556, 7.05], [1.563, 7.568, 3.168], [3.753, 2.937, 8.858], [5.536, 1.9, 5.482], [5.648, 1.294, 3.836], [1.109, 7.556, 9.349], [4.735, 9.653, 7.226], [0.637, 4.857, 3.822], [0.2, 0.103, 7.586], [4.408, 0.358, 5.705], [9.12, 6.859, 0.612], [5.753, 4.197, 5.754], [1.732, 8.083, 7.368], [8.207, 7.196, 8.99], [6.42, 8.413, 7.555], [4.609, 7.295, 5.929], [4.738, 3.394, 0.827], [4.313, 3.403, 2.561], [3.2, 2.986, 4.375], [7.312, 1.184, 2.437], [9.193, 1.503, 5.652], [4.758, 0.136, 9.513], [8.784, 9.136, 6.652], [0.412, 9.515, 2.478], [4.151, 3.251, 7.191], [1.717, 7.292, 1.096], [8.314, 6.915, 6.896], [5.967, 8.798, 5.42], [3.368, 6.747, 4.298], [6.503, 0.231, 6.998], [6.774, 9.407, 2.253], [2.962, 9.261, 5.937], [6.486, 3.544, 8.629], [1.922, 2.016, 7.936], [5.575, 2.334, 1.983], [0.874, 2.614, 9.566], [0.199, 7.345, 7.811], [1.283, 2.589, 3.117], [0.059, 9.083, 4.133], [6.619, 3.112, 6.95], [4.201, 1.189, 1.7], [5.846, 4.087, 2.017], [8.999, 1.68, 2.352], [9.472, 3.029, 4.856], [0.435, 9.689, 5.87], [6.784, 2.717, 0.574], [6.993, 1.044, 4.944], [0.633, 1.011, 3.315], [2.643, 4.1, 3.012], [0.45, 6.993, 4.373], [2.854, 0.569, 7.88], [4.391, 5.353, 4.192], [2.831, 3.148, 1.0], [7.306, 5.57, 0.543], [8.603, 9.648, 3.077], [8.125, 1.278, 7.36], [8.241, 8.438, 4.807], [3.202, 7.561, 1.756]]}}, "run_times": ["melt and quenches on learned NEPs in LAMMPS, and an anneal on PET-MAD-S 1.6, 6 runs (142 to 143 atoms): 5,370 to 9,064 s each on 4 vCPUs (AMD EPYC, Intel Xeon).", "r²SCAN+rVV10 relaxation in VASP, 5 runs (142 to 143 atoms): 400 to 888 s each on 16 vCPUs (AMD EPYC).", "a step, with no result, 3 runs: 49 to 3,468 s each on 16 vCPUs (AMD EPYC, Intel Xeon).", "r²SCAN+rVV10 elastic constants in VASP, 5 runs (142 to 143 atoms): 549 to 1,435 s each on 16 vCPUs (AMD EPYC, Intel Xeon).", "HSE06 levels in VASP, 3 runs (143 atoms): 138 to 571 s each on 16 vCPUs (AMD EPYC, Intel Xeon).", "r²SCAN optical spectrum in VASP, 3 runs (143 atoms): 264 to 379 s each on 16 vCPUs (AMD EPYC, Intel Xeon)."]}